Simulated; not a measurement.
{"formula": "BaBiBSe4", "space_group": "P2_1/m", "property": "effective masses", "method": {"name": "r²SCAN+rVV10 without spin–orbit coupling or phonons, as the bare bands' conductivity masses, averaged over each edge's carriers at 300 K", "program": "The DFT code and BoltzTraP2 26.3.1", "known_error": "Without spin–orbit coupling, masses in compounds of Tl, Pb, Bi, Po or At can be far off, and in our tests on two lead chalcogenides were about four times the measured ones or more."}, "notes": ["A carrier's mass is the harmonic mean over directions.", "The distance to the next band is the least at one k-point, among the states within 0.1 eV of the edge.", "Spin–orbit coupling on its heavy atoms can change the masses markedly.", "Coordinates of k are in the reciprocal axes of the conventional cell.", "The remaining notes are on the crystal's structure and ground state.", "Without spin–orbit coupling, the gap in r²SCAN+rVV10 of a compound of Pb, Bi or Po can be far wider than the real one, as it is in PbTe and Bi₂Te₃.", "With spin–orbit coupling a gap in r²SCAN+rVV10 is usually too narrow, so it needn't be nearer the real one than the gap without."], "structure": {"cell": {"a": 6.606, "b": 6.713, "c": 8.621, "beta": 108.46}, "sites": [["Ba", "2e", 0.2136, 0.25, 0.4286], ["Bi", "2e", 0.2605, 0.25, 0.9582], ["B", "2e", 0.707, 0.25, 0.8086], ["Se", "2e", 0.8906, 0.25, 0.0549], ["Se", "2e", 0.8985, 0.25, 0.6555], ["Se", "4f", 0.4911, 0.5062, 0.2372]], "relaxed_in": "r²SCAN+rVV10", "starting_structure": "a calculated one from the Alexandria database"}, "values": {"electron_mass_mₑ": 0.55, "electron_masses_by_direction_mₑ": {"along b": 0.26, "at 20° from the normal to the ab plane": 0.89, "at 20° from a": 1.8}, "electron_density_of_states_mass_mₑ": 1.3, "effective_density_of_conduction_states_at_300_K_per_cm3": 3.9e+19, "conduction_bottom_at": "near k = (0, 0.38, 0.5)", "distance_to_the_next_conduction_band_eV": 0.17, "hole_mass_mₑ": 0.79, "hole_masses_by_direction_mₑ": {"along b": 0.37, "at 5° from the normal to the ab plane": 1.6, "at 5° from a": 2.1}, "hole_density_of_states_mass_mₑ": 1.0, "effective_density_of_valence_states_at_300_K_per_cm3": 2.6e+19, "valence_top_at": "zone-boundary point k = (0.5, 0, −0.5)", "distance_to_the_next_valence_band_eV": 0.24}, "ground_state": {"method": "r²SCAN+rVV10", "program": "dft", "energy_above_hull_meV_per_atom": 42, "magnetic_order": "none"}, "run_times": {"this_property": ["r²SCAN+rVV10 single point with band energies, 6 runs (14 atoms, 24 k-points): from 11 s (bands at 48 k-points) to 28 s (bands at 320 k-points) on 16 vCPUs (AMD EPYC), summing to 2.0 min.", "r²SCAN+rVV10 single point with band energies (14 atoms, 24 k-points, bands at 1 k-point): 11 s on 4 vCPUs (AMD EPYC).", "BoltzTraP2, band interpolation and Boltzmann transport (14 atoms, 5 bands, 789 irreducible k-points): 30 s on 4 vCPUs (Intel Xeon).", "Together these used 36 vCPU-minutes."]}}